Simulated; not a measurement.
{"formula": "K3YTa2O8", "space_group": "P-3m1", "property": "spin–orbit splittings at the band edges", "method": {"name": "r²SCAN with spin–orbit coupling", "program": "dft", "known_error": "In our tests on 11 semiconductors with no atom heavier than tellurium, r²SCAN's split-off energies were typically 5% under the measured ones (in Carrier and Wei, arXiv:cond-mat/0403409), while its gaps are usually too narrow, and its spin splittings have had only one test against measurement (Sakano et al., arXiv:1205.3005)."}, "notes": ["The bands, and so the gap, were made self-consistent with spin–orbit coupling, with no atom moved.", "The crystal has an inversion, which with time reversal keeps every level twofold, so no band's spins are split.", "The remaining notes are on the crystal's structure and ground state.", "In a wide-gap oxide of Ti, V, Nb, Ta, Mo or W, the gap in r²SCAN is typically 0 to 15% below the measured edge of absorption, by our tests."], "values": {"r²SCAN_gap_without_the_coupling_eV": 4.96, "r²SCAN_gap_with_the_coupling_eV": 4.95, "valence_top_at": "M", "conduction_bottom_at": "Γ", "valence_spin_splitting_meV": 0, "valence_spin_splitting_coefficient_α_eV_Å": 0, "conduction_spin_splitting_meV": 0, "conduction_spin_splitting_coefficient_α_eV_Å": 0}, "structure": {"cell": {"a": 6.1, "c": 7.615}, "sites": [["K", "1a", 0, 0, 0], ["K", "2d", "1/3", "2/3", 0.3336], ["Y", "1b", 0, 0, 0.5], ["Ta", "2d", "1/3", "2/3", 0.7725], ["O", "2d", "1/3", "2/3", 0.0092], ["O", "6i", 0.1697, 0.8303, 0.6796]], "relaxed_in": "r²SCAN", "starting_structure": "a calculated one from the Alexandria database"}, "ground_state": {"method": "r²SCAN", "program": "dft", "energy_above_hull_meV_per_atom": 59, "magnetic_order": "none"}, "notes_on_the_results": {"notes": ["Without the coupling, the conduction edge at Γ has three levels within 273 meV. With it, the second pair of levels there lies 201 meV higher than the first, and the third 335 meV higher. The closest fit to one threefold level has a split-off energy of 158 meV, with the reverse of the coupling's sign in p orbitals. That doesn't count as a value, since the fit misses one of the levels by 20 meV.", "Without the coupling, the valence edge isn't a threefold level that lies clear of the other bands, so it gets no split-off energy."]}, "run_times": {"this_property": ["r²SCAN+SOC single point with band energies (14 atoms, 36 k-points, with a search for the band edges over many further k-points): 12 s on 16 vCPUs (Intel Xeon)."]}}